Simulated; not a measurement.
{"formula": "BaCaLa2Pt", "space_group": "P4/mmm", "property": "plasma frequency and Fermi velocity", "method": {"name": "r²SCAN", "program": "The DFT code and BoltzTraP2 26.3.1", "known_error": "In our tests on 28 metals, its plasma frequencies missed the measured ones by 13% in the median and were mostly too high, most of all in the magnets Fe and FeSn, at 1.7 and 2.6 times the measured."}, "notes": ["BoltzTraP2 interpolated the bands from 648 irreducible k-points. The sums over the Fermi surface are at 300 K, without spin–orbit coupling. The plasma frequency is Drude's, unscreened. All electrons are taken to have one mean free path λ, which isn't calculated. Correlations that make electrons heavier are left out."], "values": {"plasma_frequency_eV": 2.69, "rms_fermi_velocity_1e5_m_per_s": 3.48, "resistivity_times_mean_free_path_1e-16_ohm_m2": 24.8, "lowest_plasma_frequency_eV": 2.39, "highest_plasma_frequency_eV": 2.83, "resistivity_times_mean_free_path_along_best_axis_1e-16_ohm_m2": 22.8, "resistivity_times_mean_free_path_along_worst_axis_1e-16_ohm_m2": 30.0}, "structure": {"cell": {"a": 5.776, "c": 5.988}, "sites": [["Ba", "1a", 0, 0, 0], ["Ca", "1c", 0.5, 0.5, 0], ["La", "2e", 0, 0.5, 0.5], ["Pt", "1d", 0.5, 0.5, 0.5]], "relaxed_in": "r²SCAN", "starting_structure": "a calculated one from the Alexandria database"}, "ground_state": {"method": "r²SCAN", "program": "dft", "energy_above_hull_meV_per_atom": 83, "magnetic_order": "none"}, "notes_on_the_results": {"notes": ["The plasma frequency is 2.83 eV in the ab plane and 2.39 along c, with a root mean square of 2.69. On their own k-mesh, these sums have 0.91 states per eV and atom at the Fermi level.", "The resistivity times λ is 22.8 × 10⁻¹⁶ Ω m² in the ab plane and 30.0 along c, with a harmonic mean of 24.8."]}, "run_times": {"this_property": ["r²SCAN single point with band energies, 2 runs (5 atoms, 250 k-points): 11 s (bands at 48 k-points) and 19 s (bands at 112 k-points) on 4 vCPUs (AMD EPYC).", "r²SCAN single point with band energies, 5 runs (5 atoms, 250 k-points): from 7 s (bands at 270 k-points) to 12 s (bands at 648 k-points) on 16 vCPUs (AMD EPYC), summing to 48 s.", "BoltzTraP2, band interpolation and Boltzmann transport, 4 runs (5 atoms, 6 bands): from 3 s (48 irreducible k-points) to 5 s (648 irreducible k-points) on 4 vCPUs (Intel Xeon), summing to 14 s.", "Together these used 16 vCPU-minutes."]}}